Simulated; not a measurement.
{"formula": "Ti2RhIr", "space_group": "Fm-3m", "property": "plasma frequency and Fermi velocity", "method": {"name": "r²SCAN", "program": "The DFT code and BoltzTraP2 26.3.1", "known_error": "In our tests on 28 metals, its plasma frequencies missed the measured ones by 13% in the median and were mostly too high, most of all in the magnets Fe and FeSn, at 1.7 and 2.6 times the measured."}, "notes": ["BoltzTraP2 interpolated the bands from 11473 irreducible k-points. The sums over the Fermi surface are at 300 K, without spin–orbit coupling, averaged over magnetic domains. The plasma frequency is Drude's, unscreened. All electrons are taken to have one mean free path λ, which isn't calculated. Correlations that make electrons heavier are left out.", "These are the figures of the magnetic order that is given, and can change much with that order.", "The remaining notes are on the crystal's structure and ground state.", "The magnetic orders were compared without spin–orbit coupling, which is strong on Rh, and can change which is lowest."], "caution": "The crystal's structure or ground state is in some doubt; see the notes after the results.", "values": {"plasma_frequency_eV": 4.19, "rms_fermi_velocity_1e5_m_per_s": 3.37, "resistivity_times_mean_free_path_1e-16_ohm_m2": 10.4}, "structure": {"cell": {"a": 6.194}, "sites": [["Ti", "8c", 0.25, 0.25, 0.25], ["Rh", "4a", 0, 0, 0], ["Ir", "4b", 0.5, 0.5, 0.5]], "relaxed_in": "r²SCAN", "starting_structure": "a calculated one from the Materials Project"}, "ground_state": {"method": "r²SCAN", "program": "dft", "energy_above_hull_meV_per_atom": 52, "magnetic_order": "antiferromagnetic", "kind_of_order_is_decided_in_this_method": false}, "notes_on_the_results": {"notes": ["On their own k-mesh, these sums have 0.88 states per eV and atom at the Fermi level.", "The remaining notes are on the crystal's structure and ground state.", "The crystal lies 52 meV per atom above another structure of this formula, one built by analogy with a form of Hf₂RhIr, in space group Cmcm.", "The magnetic order is undecided, since the lowest states are too close to rank with confidence. DFT often gives a metal weak moments that the real one lacks, so this one's may not be real."]}, "run_times": {"this_property": ["r²SCAN single point with band energies, 30 runs (8 atoms, 2,048 k-points, spin-polarised): from 15 s (bands at 320 k-points) to 65 s (bands at 765 k-points) on 16 vCPUs, summing to 16 min.", "BoltzTraP2, band interpolation and Boltzmann transport, 4 runs (8 atoms): from 6 s (14 bands, 88 irreducible k-points) to 17 s (16 bands, 1,248 irreducible k-points) on 4 vCPUs (Intel Xeon), summing to 39 s.", "BoltzTraP2, band interpolation and Boltzmann transport, 2 runs (8 atoms, 16 bands): 55 s (3,818 irreducible k-points) and 7.7 min (11,473 irreducible k-points) on 32 vCPUs (AMD EPYC).", "Together these used 8.9 vCPU-hours."]}}